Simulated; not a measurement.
{"formula": "Ca2GaSi3", "space_group": "Fmmm", "property": "Bader charges", "method": {"name": "r²SCAN, with Bader's analysis of the density", "program": "our DFT code", "known_error": "In our tests on over 100 crystals, our DFT code's and VASP's mean charges of an element differed by 0.01 e in the median, and by about 0.3 e at most, in perchlorates, where our DFT code's match a calculation with all the electrons."}, "notes": ["A Bader charge is not an oxidation state: in a salt it's usually smaller, and in an alloy it also counts how the atoms share the space.", "Our own script averages the atoms' charges, and gives any maximum of the density on a bond between two like atoms of a non-metal or metalloid to those atoms.", "Electrons between the atoms, as in an electride, count as an atom's unless the density has a maximum there."], "caution": "The crystal's structure or ground state is in some doubt; see the notes after the results.", "values": {"mean_charges_e": {"Ca": 1.35, "Ga": -0.51, "Si": -0.73}, "mean_basin_volumes_Å3": {"Ca": 14.3, "Ga": 22.8, "Si": 24.4}}, "structure": {"cell": {"a": 8.125, "b": 8.709, "c": 14.075}, "sites": [["Ca", "8f", 0.25, 0.25, 0.25], ["Ca", "8h", 0, 0.2475, 0], ["Ga", "8i", 0, 0, 0.3335], ["Si", "8i", 0, 0, 0.165], ["Si", "16n", 0.2478, 0, 0.0824]], "relaxed_in": "r²SCAN", "starting_structure": "a guess, made by putting other elements into a known structure and scaling its cell"}, "ground_state": {"method": "r²SCAN", "program": "our DFT code", "energy_above_hull_meV_per_atom": 48, "magnetic_order": "none"}, "notes_on_the_results": {"notes": ["The remaining notes are on the crystal's structure and ground state.", "Another structure of this formula, one from Alexandria in space group Imm2, lies 30 meV per atom below the crystal."]}, "run_times": {"this_property": ["Our DFT code, r²SCAN single point with Bader charges (12 atoms, 360 k-points): 10 s on 16 vCPUs (Intel Xeon)."]}}